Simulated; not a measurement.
{"formula": "Na3MnZr2Se6", "space_group": "C2/m", "property": "electric field gradients and quadrupole couplings", "method": {"name": "r²SCAN", "program": "dft", "known_error": "In our tests on 74 crystals, none a known magnet or with a U, 83 quadrupole couplings lay typically 10% from the measured ones, but small ones can be far off, and in four salts with nearly degenerate d orbitals Fe's Mössbauer splittings were mostly 1.6 to 3 times too large."}, "notes": ["The gradients are for atoms at rest. Vzz is the tensor's principal value of largest size. A coupling is the size of eQVzz/h, for the isotope's tabulated quadrupole moment Q (Stone, IAEA, INDC(NDS)-0833, 2021). A site's number counts its element's sites in the structure's order.", "The gradients are those of the magnetic state, whose order, uneven filling of the orbitals or slight distortion can give a site a gradient or an asymmetry that the structure's symmetry forbids. Where it makes a site's atoms differ, the largest is given. An NQR line leaves out the hyperfine field of that order, which would split it.", "The remaining notes are on the crystal's structure and ground state.", "Without a U, r²SCAN can turn an insulating sulfide or selenide with moments into a metal, as r²SCAN did GaV₄S₈ in our tests, though most such metals had no gap in HSE06 either.", "r²SCAN can give a metal moments that are too large, or that the real one lacks, and can choose the wrong order."], "caution": "Some of these results are doubtful; see the notes after them.", "values": {"sites": {"Na1": {"Vzz_1e21_V_per_m2": -0.27, "asymmetry": 0.45, "Vzz_axis": "along c", "isotope": "23Na", "quadrupole_coupling_size_MHz": 0.691, "highest_NQR_line_MHz": 0.357}, "Na2": {"Vzz_1e21_V_per_m2": -0.25, "asymmetry": 0.35, "Vzz_axis": "at 46° to its shortest bond (to Se)", "isotope": "23Na", "quadrupole_coupling_size_MHz": 0.632, "highest_NQR_line_MHz": 0.322}, "Mn": {"Vzz_1e21_V_per_m2": -0.44, "asymmetry": 0.16, "isotope": "55Mn", "quadrupole_coupling_size_MHz": 3.48, "highest_NQR_line_MHz": 1.04}, "Zr": {"Vzz_1e21_V_per_m2": -1.2, "asymmetry": 0.02, "isotope": "91Zr", "quadrupole_coupling_size_MHz": 5.1, "highest_NQR_line_MHz": 1.53}, "Se1": {"Vzz_1e21_V_per_m2": 0.84, "asymmetry": 0.44}, "Se2": {"Vzz_1e21_V_per_m2": 0.93, "asymmetry": 0.1}}}, "structure": {"cell": {"a": 6.749, "b": 11.681, "c": 7.301, "beta": 107.94}, "sites": [["Na", "2a", 0, 0, 0], ["Na", "4g", 0, 0.3337, 0], ["Mn", "2d", 0, 0.5, 0.5], ["Zr", "4h", 0, 0.1666, 0.5], ["Se", "4i", 0.2401, 0, 0.7229], ["Se", "8j", 0.2413, 0.333, 0.7224]], "relaxed_in": "r²SCAN", "starting_structure": "a calculated one from the Alexandria database"}, "ground_state": {"method": "r²SCAN", "program": "dft", "energy_above_hull_meV_per_atom": 15, "magnetic_order": "antiferromagnetic", "kind_of_order_is_decided_in_this_method": false}, "notes_on_the_results": {"notes": ["At Mn, Zr, Se1 and Se2, a coarser mesh of k-points may change the gradient by up to a quarter, or by 0.04 × 10²¹ V/m² where it is small.", "The remaining notes are on the crystal's structure and ground state.", "The magnetic order is undecided, since the lowest states are too close to rank with confidence.", "The ground state's Fermi level lies about 0.4 eV above a gap of about 0.9 eV, with 2 electrons between them for every 24 atoms."]}, "run_times": {"this_property": ["r²SCAN single point with electric field gradients, 2 runs (24 atoms, spin-polarised): 1.8 min (180 k-points) and 2.7 min (384 k-points) on 16 vCPUs (Intel Xeon)."]}}